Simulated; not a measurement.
{"formula": "MgZr6Bi2", "space_group": "P-62m", "property": "Bader charges", "method": {"name": "r²SCAN, with Bader's analysis of an all-electron density by linearised augmented plane waves (LAPW), on the structure that was relaxed by PAW", "program": "The DFT code, after a first analysis in the DFT code", "known_error": "LAPW is used since a first analysis by PAW showed a very flat density between the atoms. There a small change of the density can create, remove or multiply the electrons outside the atoms, and the DFT code warns that even a small error or strain can change an atom's charge by over 1 e. We give no figure for LAPW's own error, and these values are for one functional, one volume and one k-mesh, and for its default basis. A larger basis can still change or remove a faint maximum."}, "notes": ["Sites are numbered by element in the order of the structure's list, and are given only where an element's atoms differ by 0.05 e or more.", "A Bader charge is not an oxidation state: in a salt it's usually smaller, and in an alloy it also counts how the atoms share the space.", "Our own script averages the atoms' charges, and gives any maximum of the density on a bond between two like atoms of a non-metal or metalloid to those atoms.", "Electrons between the atoms, as in an electride, count as an atom's unless the density has a maximum there.", "The values leave out spin–orbit coupling."], "structure": {"cell": {"a": 7.816, "c": 4.004}, "sites": [["Mg", "1a", 0, 0, 0], ["Zr", "3f", 0.4029, 0, 0], ["Zr", "3g", 0.7553, 0, 0.5], ["Bi", "2d", "1/3", "2/3", 0.5]], "relaxed_in": "r²SCAN", "starting_structure": "a calculated one from the Open Quantum Materials Database"}, "values": {"mean_charges_e": {"Mg": 1.31, "Zr": 0.39, "Bi": -1.72}, "charges_of_unlike_sites_e": {"Zr1": 0.56, "Zr2": 0.21}, "mean_basin_volumes_Å3": {"Mg": 6.5, "Zr": 22.9, "Bi": 33.5}, "electrons_outside_the_atoms_per_formula_unit": 0.19}, "ground_state": {"method": "r²SCAN", "program": "dft", "energy_above_hull_meV_per_atom": 72, "magnetic_order": "none"}, "notes_on_the_results": {"notes": ["The density has maxima away from the nuclei, whose 0.19 electrons per formula unit belong to no atom.", "The cell's one such maximum is faint: on the way to a nearby nucleus the density falls by only 0.077%. The charges of a formula unit's atoms add up to the electrons outside the atoms, and so depend on it too.", "No other run in this record confirms LAPW's figures."]}, "run_times": {"this_property": ["r²SCAN single point with Bader charges (9 atoms, 588 k-points): 42 s on 4 vCPUs (AMD EPYC).", "r²SCAN all-electron LAPW single point with Bader charges (9 atoms, 588 k-points): 3.8 min on 4 vCPUs (Intel Xeon).", "Together these used 18 vCPU-minutes."]}}